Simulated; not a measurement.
{"subject": "Diffusion of one W adatom on Cu(100) with Ir in a quarter of its top layer", "series": ["Adatoms on Cu(100) with Ir in a quarter of its top layer, in which the adatom changes", "W adatoms on Cu(100), with a solute in a quarter of its top layer, in which the solute changes"], "substrate": "The cell has Cu₇₆Ir₄ and one adatom, in 10.07 × 10.07 Å at 90°, and is 22.6 Å high. It was cut from the fcc crystal (a = 3.561 Å in r²SCAN+rVV10), with close-packed rows along x, and its lowest 32 atoms are held. The added element's arrangement is a chosen model, p(2×2), and wasn't compared with others, such as mixed, clustered or misfitted ones. The clean slab was relaxed in each semilocal method, also from one random shake, which found nothing lower by over 0.02 eV. The lowest site's slab was also relaxed without its adatom. It ended under that clean slab, by 0.29 eV in r²SCAN+rVV10 (with atoms moved by up to 1.3 Å), 0.24 eV in PBEsol (with atoms moved by up to 1.3 Å) and 0.19 eV in RPBE (with atoms moved by up to 1.4 Å). So there adsorption energies count from that reconstructed layer, which this cell's size may select, and whose arrangement the site may or may not share. The clean surface's other values, the changes from it and the names of places are of the first structure. No other reconstruction was tried, whatever the real face does.", "method": {"r²SCAN+rVV10": "Plane-wave PAW in the DFT code, with a cutoff of 570 eV (the middle of a smooth one), 3 × 3 k-points centred on Γ, Gaussian smearing of 0.15 eV extrapolated to zero, and a dipole correction. Spin is collinear, with a free moment. Each site and saddle is converged to 0.03 eV/Å on DFT's own forces, and each saddle's DFT curvature along its path is negative or nearly zero, unless a doubt says otherwise. Forces had an SCF tolerance of 1e-6 eV an atom, which is looser than the default. Each energy had the default, and the program's search for lower electronic states.", "PBEsol": "Converged in the same way at its own lattice constant (+0.1%), with a cutoff of 420 eV. r²SCAN+rVV10's points didn't give its barriers, so it had a search of its own, from those paths.", "RPBE": "Converged in the same way at its own lattice constant (+3.2%), with a cutoff of 420 eV. Its points began at r²SCAN+rVV10's, and it had no search of its own for other sites or paths.", "search": "The learned potential PET-MAD-S v1.6.0, corrected to this case's 80 r²SCAN+rVV10 points, proposed the structures. From 9 unlike places it found 8 sites and traced 50 paths between sites, and 6 exchanges with one surface atom, of which DFT followed the lowest if it came within about 0.6 eV of the hops. Every energy here is DFT's, but which sites a saddle joins, and the stability of each point in other directions, rest on that corrected potential.", "left_out": "The energies have no zero-point or thermal part, and no spin–orbit coupling. The cell is neutral, and the surface has no defects but those named."}, "known_errors": ["No measurement on a strained, capped, alloyed or partly covered metal was compared. Against 87 measured barriers on flat faces, mostly of metals, r²SCAN+rVV10's median error is 26% (0.08 eV), more often too high than too low, which misses our mark of 20%. Between cases that share an adatom or a substrate and differ by over 0.1 eV, it has the right order in 169 of 186 pairs, with a mean error of 47% of the mean difference. The measurements have errors too, and those of different laboratories sometimes differ severalfold. On the 67 that all three have, the median errors are 25% in r²SCAN+rVV10, 26% in PBEsol and 19% in RPBE.", "Against 26 measured adsorption energies of metal atoms, nearly all on metals, r²SCAN+rVV10's median error is 26% (0.53 eV; always guessing the measured median gives 15%), and it binds too strongly in 21. That misses our mark of 10%.", "A harder search from other starts, begun on another potential, was made for 24 random cases of this sort. It changed none of 31 barriers by over 0.03 eV, and 2 more had a value in only one of the searches. Rearranged structures are only met by chance, and it met one over 0.1 eV below the usual search's lowest in 1 of those cases. In one its lowest site was 1.6 eV (20%) higher.", "In 15 random cases on flat metals, two more layers with a finer k-mesh and more vacuum changed barriers by a mean of 0.01 eV (2% of their mean size) and at most 0.03 eV, and adsorption energies by a mean of 0.04 eV (1% or less of their mean size) and at most 0.14 eV. In 1 case the larger cell gave no barrier. In one more the two cells' lowest sites were unlike structures, 2.8 eV apart.", "In 11 random cases on flat metals, a wider cell changed barriers by a mean of 0.01 eV (3% of their mean size) and at most 0.07 eV, and adsorption energies by a mean of 0.04 eV (1% of their mean size) and at most 0.11 eV. In one more the two cells' lowest sites were unlike structures, 1.1 eV apart."], "meanings": "An adsorption energy is from the clean slab and the free atom, and is negative where the atom binds. A barrier for hopping is the highest saddle on the lowest route that was found from the adatom's lowest site to a copy of it, less that site's energy. A structure counts as rearranged, and not as a site, if an atom of the slab has left its place, or if the adatom lies over 2 Å below where it would touch the slab from above (by covalent radii). In an exchange the adatom takes a surface atom's place, and that atom becomes the adatom. Its barrier also counts from the lowest site.", "doubts": ["Some of these results are doubtful; see the notes after them."], "energies_eV": {"barrier for exchange with a surface atom": {"r²SCAN+rVV10": 0.146, "PBEsol": 0.143, "RPBE": 0.233}, "adsorption energy": {"r²SCAN+rVV10": -5.104, "PBEsol": -5.945, "RPBE": -4.687}, "energy after an exchange, from the adatom's lowest site": {"r²SCAN+rVV10": -1.911}, "adsorption energy in the rearranged structure": {"r²SCAN+rVV10": -6.864}}, "not_found": ["The barrier for hopping in the easiest direction isn't given in r²SCAN+rVV10 and RPBE, as r²SCAN+rVV10's lowest route runs below the site from which it starts, by 0.20 eV on the corrected potential, so the atom may be trapped on the way. That route's top lies 0.89 and 0.82 eV above the site.", "The barrier for hopping in the easiest direction isn't given in PBEsol, as PBEsol's lowest route slides a whole endless row of the surface, which only so small a cell allows. That route's top lies 0.94 eV above the site."], "agreement_between_methods": ["The adsorption energy spans 1.258 eV among these 3 methods, or 24% of their mean size.", "They agree on the sign of each energy that more than one of them gives."], "routes_in_r²SCAN+rVV10": {"barrier for exchange with a surface atom": "On the corrected potential the Cu atom that is pushed out ends 3.5 Å from where the adatom was."}, "sites_and_saddles_in_r²SCAN+rVV10": {"lowest site": {"nearest_neighbours_A": "1 Ir at 2.28, 1 Cu at 2.46, 1 Cu at 2.47, 1 Cu at 2.53", "height_over_the_clean_slab's_outermost_atom_A": 1.48, "most_displaced_atom_of_the_slab": "Cu, by 1.36 Å, with its neighbours 1 Cu at 2.45, 1 Cu at 2.46, 1 Cu at 2.50, 1 Cu at 2.52, 1 Cu at 2.58, 1 Cu at 2.61, 1 Ir at 2.64, 1 Ir at 2.71 Å", "adatom's_Bader_charge_e": 0.53, "adatom's_Hirshfeld_moment_muB": 1.67, "cell's_moment_muB": 2.15, "atoms_around_the_adatom_A": "W 0.00 0.00 0.00; Ir 1.36 1.20 -1.38; Cu -1.61 1.23 -1.40; Cu 1.48 -1.42 -1.38; Cu -1.62 -1.35 -1.40; Cu -0.16 -0.07 -3.12; Cu 3.66 -0.03 -1.19; Cu -0.13 2.46 -3.17; Cu -0.15 -2.55 -3.18; Cu 2.38 -0.07 -3.34; Cu 1.34 3.71 -1.45"}, "saddle of the hop, whose barrier isn't given": {"energy_over_the_lowest_site_eV": 0.888, "nearest_neighbours_A": "1 Cu at 2.34, 1 Ir at 2.45, 1 Ir at 2.46, 1 Cu at 2.55, 1 Cu at 2.72", "height_over_the_clean_slab's_outermost_atom_A": 1.2, "most_displaced_atom_of_the_slab": "Cu, by 1.03 Å, with its neighbours 1 Cu at 2.22, 2 Cu at 2.23, 1 Cu at 2.28, 1 W at 2.34, 1 Cu at 2.41, 1 Ir at 2.44, 1 Ir at 2.50, 1 Cu at 2.50 Å", "adatom's_Bader_charge_e": 0.73, "adatom's_Hirshfeld_moment_muB": 0.93, "cell's_moment_muB": 1.11, "adatom's_rough_share_of_the_motion_along_the_path": 0.03, "atoms_around_the_adatom_A": "W 0.00 0.00 0.00; Cu -0.12 0.70 -2.23; Ir 2.09 0.71 -1.07; Ir -2.18 0.63 -0.94; Cu -0.72 -2.29 -0.84; Cu 1.77 -1.85 -0.90; Cu -0.08 2.86 -1.16; Cu 1.28 -0.80 -3.11; Cu -1.61 -0.85 -2.96; Cu -3.15 -1.77 -0.93; Cu 1.36 2.10 -3.14; Cu -1.60 2.09 -3.10"}, "saddle of the exchange": {"energy_over_the_lowest_site_eV": 0.146, "nearest_neighbours_A": "1 Ir at 2.35, 1 Cu at 2.36, 1 Cu at 2.42, 1 Cu at 2.52", "height_over_the_clean_slab's_outermost_atom_A": 1.02, "most_displaced_atom_of_the_slab": "Cu, by 1.58 Å, with its neighbours 2 Cu at 2.33, 1 Cu at 2.40, 1 Cu at 2.46, 1 Ir at 2.56, 1 Cu at 2.56, 1 Ir at 2.64 Å", "adatom's_Bader_charge_e": 0.6, "adatom's_Hirshfeld_moment_muB": 1.56, "cell's_moment_muB": 2.06, "adatom's_rough_share_of_the_motion_along_the_path": 0.46, "atoms_around_the_adatom_A": "W 0.00 0.00 0.00; Ir 1.29 1.74 -0.90; Cu 2.01 -0.78 -0.95; Cu -2.12 -0.81 -0.84; Cu -1.46 1.84 -0.92; Cu -0.12 0.58 -2.71; Cu -0.02 -1.85 -2.65; Cu -1.22 -3.12 -0.94; Ir 1.41 -3.17 -0.98; Cu 2.47 0.60 -2.90; Cu -2.63 0.59 -2.79; Cu 3.74 0.83 -0.73; Cu -0.04 3.12 -2.70"}, "end of the exchange": {"energy_over_the_lowest_site_eV": -1.911, "nearest_neighbours_A": "1 Ir at 2.42, 1 Ir at 2.49, 1 Cu at 2.52, 2 Cu at 2.59, 1 Cu at 2.61, 1 Cu at 2.63, 1 Cu at 2.73, 1 Cu at 2.74, 1 Cu at 2.75", "height_over_the_clean_slab's_outermost_atom_A": 0.06, "most_displaced_atom_of_the_slab": "Cu, by 2.47 Å, with its neighbours 1 Cu at 2.43, 1 Cu at 2.44, 1 Ir at 2.50, 1 W at 2.52 Å", "place": "in the place of the atom that it pushed out", "adatom's_Bader_charge_e": 0.81, "adatom's_Hirshfeld_moment_muB": 0.0, "atoms_around_the_adatom_A": "W 0.00 0.00 0.00; Ir -0.04 2.42 0.00; Ir -0.05 -2.49 0.01; Cu 1.44 -1.28 1.62; Cu -1.15 1.23 -1.96; Cu -1.14 -1.27 -1.95; Cu 1.42 1.22 -1.82; Cu 1.41 -1.28 -1.81; Cu -2.42 1.24 0.23; Cu -2.41 -1.29 0.23; Cu 2.75 -0.02 -0.01; Cu 2.65 2.48 -0.02; Cu 0.17 -0.03 -3.65; Cu 2.71 -2.57 0.00"}, "other site 1": {"energy_over_the_lowest_site_eV": 0.0, "nearest_neighbours_A": "1 Ir at 2.28, 1 Cu at 2.46, 1 Cu at 2.47, 1 Cu at 2.53", "height_over_the_clean_slab's_outermost_atom_A": 1.48, "most_displaced_atom_of_the_slab": "Cu, by 1.32 Å, with its neighbours 1 Cu at 2.48, 1 Cu at 2.49, 1 Cu at 2.50, 1 Cu at 2.55, 1 Cu at 2.59, 1 Cu at 2.61, 1 Ir at 2.61, 1 Ir at 2.62 Å", "adatom's_Bader_charge_e": 0.53, "adatom's_Hirshfeld_moment_muB": 1.66, "cell's_moment_muB": 2.14, "atoms_around_the_adatom_A": "W 0.00 0.00 0.00; Ir 1.36 -1.20 -1.38; Cu -1.61 -1.23 -1.39; Cu 1.48 1.41 -1.38; Cu -1.62 1.34 -1.40; Cu -0.16 0.07 -3.12; Cu 3.66 0.03 -1.19; Cu -0.13 -2.47 -3.16; Cu -0.15 2.55 -3.18; Cu 2.38 0.07 -3.34"}, "rearranged structure": {"energy_over_the_lowest_site_eV": -1.76, "nearest_neighbours_A": "2 Ir at 2.44, 2 Cu at 2.57, 2 Cu at 2.62, 1 Cu at 2.64, 1 Cu at 2.73, 1 Cu at 2.74", "height_over_the_clean_slab's_outermost_atom_A": 0.04, "most_displaced_atom_of_the_slab": "Cu, by 2.50 Å, with its neighbours 1 Cu at 2.39, 1 Cu at 2.49, 1 Cu at 2.50, 1 Cu at 2.52, 2 Cu at 2.54, 1 Cu at 2.55, 1 W at 2.64, 1 Cu at 2.79 Å", "adatom's_Bader_charge_e": 0.77, "adatom's_Hirshfeld_moment_muB": 0.24, "cell's_moment_muB": 0.31, "atoms_around_the_adatom_A": "W 0.00 0.00 0.00; Ir -0.03 2.44 0.04; Ir -0.04 -2.44 0.04; Cu -1.15 1.25 -1.93; Cu -1.15 -1.25 -1.93; Cu 1.41 -1.26 -1.81; Cu 1.41 1.26 -1.81; Cu 2.64 0.03 -0.01; Cu -2.41 -1.26 0.27; Cu -2.41 1.28 0.26; Cu 2.61 -2.52 0.04; Cu 0.16 0.00 -3.64; Cu 2.66 2.51 0.01"}}, "in_the_other_searches": {"PBEsol": {"lowest site": {"nearest_neighbours_A": "1 Ir at 2.27, 1 Cu at 2.42, 1 Cu at 2.44, 1 Cu at 2.49", "size_of_the_adatom's_moment_muB": 0.7}, "saddle of the easiest hop": {"nearest_neighbours_A": "1 Cu at 2.33, 1 Ir at 2.41, 1 Cu at 2.42, 1 Ir at 2.47, 1 Cu at 2.74", "size_of_the_adatom's_moment_muB": 0.42}}}, "clean_surface": {"work_function_eV": {"r²SCAN+rVV10": 5.06, "PBEsol": 5.09, "RPBE": 4.75}, "top_layer's_d_band_centre_from_the_Fermi_level_eV": {"r²SCAN+rVV10": {"Cu": -2.37, "Ir": -1.64}}}, "free_atom": {"moment_muB": {"r²SCAN+rVV10": 6.0, "PBEsol": 6.0, "RPBE": 6.0}, "note": "Each is that method's lowest state, while the real atom has 4 unpaired electrons (by ASE's table)."}, "notes_on_the_results": {"doubts": ["r²SCAN+rVV10 converged on a lower minimum than the one given, which the search's last paths don't include, so it may have missed a lower site.", "PBEsol converged on a lower minimum than the one given, which the search's last paths don't include, so it may have missed a lower site.", "The search met a structure in which the atom has gone beneath the surface, or displaced or reacted with its atoms, and which is 1.76 eV lower in r²SCAN+rVV10 and 1.86 eV lower in PBEsol. So any barriers are those of a metastable adatom, and the barrier to that structure, which wasn't calculated, may be lower.", "In r²SCAN+rVV10 and PBEsol a path between sites that is lower than the hop leads down into a rearranged structure, on the corrected potential. It wasn't counted as a hop, so the atom may well sink or react before it hops, and no rates are given.", "At the end of the exchange an atom far from the adatom has moved by 1.3 Å, so its energy probably depends on the cell's size.", "At the rearranged structure an atom far from the adatom has moved by 1.3 Å, so its energy probably depends on the cell's size."]}, "run_times": ["r²SCAN+rVV10 relaxation of a bulk metal in the DFT code (1 atoms): 8 s on 8 vCPUs (AMD EPYC).", "r²SCAN+rVV10 relaxation of a clean slab (80 atoms): 699 s on 16 vCPUs (AMD EPYC).", "search for sites and paths on the learned potential PET-MAD-S v1.6.0 (81 atoms): 5,619 s on 8 vCPUs (AMD EPYC).", "r²SCAN+rVV10 single points that steer the search in the DFT code, 17 runs (81 atoms): 193 to 1,231 s each on 16 vCPUs (AMD EPYC, AMD EPYC 9755, Intel Xeon, Intel Xeon 6975P-C).", "search for sites and paths on the learned potential PET-MAD-S v1.6.0, corrected to the DFT points so far, 22 runs (81 atoms): 1,233 to 5,510 s each on 16 vCPUs (AMD EPYC, Intel Xeon).", "r²SCAN+rVV10 points that settle a minimum, and its search for lower states, in the DFT code, 4 runs (81 atoms): 856 to 2,592 s each on 16 vCPUs (AMD EPYC, Intel Xeon).", "r²SCAN+rVV10 points that settle a saddle, and its search for lower states, in the DFT code, 6 runs (81 atoms): 872 to 2,242 s each on 16 vCPUs (AMD EPYC, Intel Xeon).", "r²SCAN+rVV10 points that settle a minimum, and its search for lower states, in the DFT code, 4 runs (81 atoms): 45 to 82 s each on one H100.", "r²SCAN+rVV10 points that settle a saddle, and its search for lower states, in the DFT code (81 atoms): 57 s on one H100.", "r²SCAN+rVV10 single points that steer the search in the DFT code, 2 runs (81 atoms): 16 to 24 s each on one H100.", "r²SCAN+rVV10 single point of a clean slab, with the search for lower states, in the DFT code (80 atoms): 666 s on 16 vCPUs (AMD EPYC).", "r²SCAN+rVV10 states of a free atom in the DFT code (1 atoms): 43 s on 8 vCPUs (AMD EPYC).", "PBEsol relaxation of a bulk metal in the DFT code (1 atoms): 7 s on 8 vCPUs (AMD EPYC).", "PBEsol relaxation of a clean slab, 2 runs (80 atoms): 27 to 272 s each on 16 vCPUs (AMD EPYC, Intel Xeon).", "PBEsol single point of a clean slab, with the search for lower states, in the DFT code (80 atoms): 340 s on 16 vCPUs (Intel Xeon).", "PBEsol states of a free atom in the DFT code (1 atoms): 13 s on 8 vCPUs (AMD EPYC).", "PBEsol points that settle a minimum, and its search for lower states, in the DFT code, 7 runs (81 atoms): 34 to 57 s each on one H100.", "PBEsol points that settle a saddle, and its search for lower states, in the DFT code, 13 runs (81 atoms): 34 to 85 s each on one H100.", "PBEsol single points that steer the search in the DFT code, 17 runs (81 atoms): 10 to 22 s each on one H100.", "RPBE relaxation of a bulk metal in the DFT code (1 atoms): 6 s on 8 vCPUs (AMD EPYC).", "RPBE relaxation of a clean slab, 2 runs (80 atoms): 21 to 402 s each on 16 vCPUs (AMD EPYC, Intel Xeon).", "RPBE single point of a clean slab, with the search for lower states, in the DFT code (80 atoms): 350 s on 16 vCPUs (AMD EPYC).", "RPBE states of a free atom in the DFT code (1 atoms): 13 s on 8 vCPUs (AMD EPYC).", "RPBE points that settle a minimum, and its search for lower states, in the DFT code, 2 runs (81 atoms): 44 to 49 s each on one H100.", "RPBE points that settle a saddle, and its search for lower states, in the DFT code, 3 runs (81 atoms): 51 to 69 s each on one H100.", "r²SCAN+rVV10 relaxation of a clean slab (80 atoms): 14 s on one H100.", "r²SCAN+rVV10 single point of a clean slab, with the search for lower states, in the DFT code (80 atoms): 40 s on one H100.", "PBEsol relaxation of a clean slab (80 atoms): 11 s on one H100.", "PBEsol single point of a clean slab, with the search for lower states, in the DFT code (80 atoms): 21 s on one H100.", "RPBE relaxation of a clean slab (80 atoms): 11 s on one H100.", "RPBE single point of a clean slab, with the search for lower states, in the DFT code (80 atoms): 22 s on one H100."]}